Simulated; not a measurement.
{"formula": "Ba2LaInS5", "space_group": "Cmc2_1", "property": "spin–orbit splittings at the band edges", "method": {"name": "r²SCAN with spin–orbit coupling", "program": "dft", "known_error": "In our tests on 11 semiconductors with no atom heavier than tellurium, r²SCAN's split-off energies were typically 5% under the measured ones (in Carrier and Wei, arXiv:cond-mat/0403409), while its gaps are usually too narrow, and its spin splittings have had only one test against measurement (Sakano et al., arXiv:1205.3005)."}, "notes": ["The bands, and so the gap, were made self-consistent with spin–orbit coupling, with no atom moved.", "The remaining notes are on the crystal's structure and ground state.", "The gap in r²SCAN+rVV10 is typically 20 to 30% too narrow, by our tests."], "structure": {"cell": {"a": 4.232, "b": 18.173, "c": 12.894}, "sites": [["Ba", "4a", 0, 0.1118, 0], ["Ba", "4a", 0, 0.1312, 0.3706], ["La", "4a", 0, 0.2122, 0.6669], ["In", "4a", 0, 0.4569, 0.2416], ["S", "4a", 0, 0.0461, 0.6359], ["S", "4a", 0, 0.2882, 0.0197], ["S", "4a", 0, 0.3214, 0.3154], ["S", "4a", 0, 0.365, 0.6831], ["S", "4a", 0, 0.493, 0.9148]], "relaxed_in": "r²SCAN+rVV10", "starting_structure": "a calculated one from the Alexandria database"}, "values": {"r²SCAN_gap_without_the_coupling_eV": 2.0, "r²SCAN_gap_with_the_coupling_eV": 1.98, "valence_top_at": "Γ", "conduction_bottom_at": "Γ", "valence_spin_splitting_meV": 0, "valence_spin_splitting_coefficient_α_eV_Å": "under 0.05", "conduction_spin_splitting_meV": 0, "conduction_spin_splitting_coefficient_α_eV_Å": 0.05}, "ground_state": {"method": "r²SCAN+rVV10", "program": "dft", "energy_above_hull_meV_per_atom": 24, "magnetic_order": "none"}, "notes_on_the_results": {"notes": ["Without the coupling, neither edge is a threefold level that lies clear of the other bands, so no split-off energy is given.", "Spins at the valence edge: the band's two branches lie within 1 meV of each other. Near Γ they have no splitting that is linear in k, or one with a coefficient under 0.05 eV Å. The fit gives about 0.028, which is too small to be resolved here.", "Spins at the conduction edge: the band's two branches lie within 1 meV of each other. Near Γ they part by 2αk, with a linear coefficient α of 0.05 eV Å along [1 0 0] and next to nothing across it. The spins keep mostly to one axis, along [0 1 0]. Their component along it makes up 99% of their squared length, with each direction of k weighted by its splitting squared. Rashba's pattern makes up 42% of the spins' squared length, with the same weights."]}, "run_times": {"this_property": ["r²SCAN single point, 2 runs (18 atoms): 25 s (20 k-points) and 45 s (80 k-points) on 4 vCPUs (AMD EPYC).", "r²SCAN single point with band energies (18 atoms, 20 k-points, bands at 48 k-points): 21 s on 16 vCPUs (AMD EPYC).", "r²SCAN single point with band energies (18 atoms, 20 k-points, bands at 4 k-points): 24 s on 4 vCPUs (AMD EPYC).", "r²SCAN+SOC single point with band energies (18 atoms, 20 k-points, with a search for the band edges over many further k-points): 2.5 min on 16 vCPUs (AMD EPYC).", "Together these used 52 vCPU-minutes."]}}